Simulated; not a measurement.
{"formula": "ScTi5Fe6", "space_group": "Immm", "property": "Mössbauer parameters", "of": {"nucleus": "57Fe"}, "method": {"name": "r²SCAN", "program": "dft", "known_error": "In our tests its isomer shifts missed 37 measured ones by 0.07 mm/s on average, and its splittings were typically a quarter off, but far more in FeSi, FeP and FeSe and where d orbitals are nearly degenerate."}, "notes": ["The parameters are for atoms at rest. Velocities are for the γ ray of 14.41 keV. The splitting has the sign of eQVzz, for the excited level's tabulated quadrupole moment Q of +160 mb (Stone, IAEA, INDC(NDS)-0833, 2021). A site's number counts its element's sites in the structure's order.", "The isomer shift is against α-iron, at room temperature, from the density at the nucleus by a straight line that is fitted to the measured shifts of 37 sites.", "The remaining notes are on the crystal's structure and ground state.", "r²SCAN puts the magnetic metals Cr, Fe and Co too low in energy beside many of their compounds, so one that has been made can seem unstable, most of all where that element is among its competing phases."], "caution": "Some of these results are doubtful; see the notes after them.", "values": {"sites": {"Fe1": {"isomer_shift_mm_per_s": -0.26, "quadrupole_splitting_mm_per_s": -0.12, "Vzz_1e21_V_per_m2": -0.71, "asymmetry": 0.39, "Vzz_axis": "along b"}, "Fe2": {"isomer_shift_mm_per_s": -0.26, "quadrupole_splitting_mm_per_s": 0.09, "Vzz_1e21_V_per_m2": 0.54, "asymmetry": 0.28, "Vzz_axis": "at 29° to its shortest bond (to Ti)"}}, "mean_isomer_shift_mm_per_s": -0.26}, "structure": {"cell": {"a": 4.188, "b": 5.929, "c": 12.562}, "sites": [["Sc", "2a", 0, 0, 0], ["Ti", "2d", 0.5, 0, 0.5], ["Ti", "4i", 0, 0, 0.3339], ["Ti", "4j", 0.5, 0, 0.1683], ["Fe", "4h", 0, 0.2405, 0.5], ["Fe", "8l", 0, 0.2546, 0.1702]], "relaxed_in": "r²SCAN", "starting_structure": "a calculated one from the Alexandria database"}, "ground_state": {"method": "r²SCAN", "program": "dft", "energy_above_hull_meV_per_atom": 55, "magnetic_order": "none"}, "notes_on_the_results": {"notes": ["At Fe1, a coarser mesh of k-points changes the quadrupole splitting by 0.02 mm/s.", "At Fe2, a coarser mesh of k-points changes the quadrupole splitting by 0.02 mm/s.", "By Löwdin's projections, Fe1's d orbitals hold 7.02 electrons, and dxy + dx²−y² − (dxz + dyz)/2 − dz² is −0.02, with z along the axis of Vzz; Fe2's d orbitals hold 7.01 electrons, and dxy + dx²−y² − (dxz + dyz)/2 − dz² is −0.02, with z along the axis of Vzz. These counts move charge from anions to cations, so they compare only between sites with like neighbours, and to about 0.03 electron. A positive imbalance makes Vzz more positive, but uneven p orbitals, which aren't counted, often outweigh it."]}, "run_times": {"this_property": ["r²SCAN single point with electric field gradients (12 atoms, 1,125 k-points): 18 s on 16 vCPUs (AMD EPYC).", "r²SCAN single point with electric field gradients (12 atoms, 560 k-points): 25 s on 4 vCPUs (AMD EPYC).", "r²SCAN single point (12 atoms, 560 k-points): 57 s on 4 vCPUs (AMD EPYC).", "Together these used 10 vCPU-minutes."]}}